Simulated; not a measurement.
{"material": "amorphous Ti₀.₇Hf₀.₃O₁.₇₁N₀.₁₉ on InGaP₂", "family": "amorphous insulators on silicon, germanium and other cubic channels", "design": {"channel": "InGaP2", "host": "Ti", "guest": "Hf", "share": 0.3, "nitrogen": 0.1}, "what": "one periodic stack of amorphous Ti₀.₇Hf₀.₃O₁.₇₁N₀.₁₉ and InGaP₂(001), with two interfaces", "formula": "Ga24Hf14In24Ti32N10O89P40", "method": "A stack is periodic, with two abrupt interfaces on InGaP₂(001), and has no native oxide, interlayer, hydrogen or fixed charge. Both of the channel's faces end in Ga and In. The insulator has just enough extra anions to take the electrons of the faces' cut bonds. The channel is an unstrained, ordered cell of eight atoms, and not a random alloy. The insulator was melted and quenched between the faces by the learned potential PET-MAD, with every mass set to 25 u, under restraints that keep the channel whole, its back bonds free of anions, the anions apart and the film unpolarised. Then r²SCAN relaxed it for up to about eight steps at one k-point, with the channel's inner planes held, and lined up the two sides by the potentials at their atoms. The insulator's edges are medians over 6 cells of the glass alone, which PET-MAD quenched and r²SCAN relaxed. They are from PBE0 with 1/ε∞ of exact exchange, in one snapshot of PET-MAD's zero-point and 300 K vibrations. The channel's edges are HSE06's at r²SCAN's lattice, with the valence edge raised as spin–orbit coupling raises r²SCAN's. The code is our DFT code, but for the channel's lattice and spin–orbit shift and the glass's ε∞, which are VASP's.", "check_against_measurements": {"summary": "This method failed its check, against internal photoemission from one group on 12 channels and photoemission from seven groups on silicon. Between channels, a change in the insulator's conduction edge over the channel's valence edge was 0.68 eV off (root mean square), where 0.5 was allowed and predicting no change gives 0.70. A change of insulator was 0.69 eV off for electrons, against 0.64, and 0.87 for holes, against 0.92. Without silica, both were about twice as far off as predicting no change. Against internal photoemission, the conduction edges of insulators other than silica lay 0.5 eV too low on silicon, on average, and 0.5 eV too high on germanium. Barriers for holes were 0.7 eV too high on average, and Al₂O₃'s and HfO₂'s on silicon 0.9 to 2.3 eV too high. Nine of the alloy channels weren't compared, SiGe among them. The channel's gap, which the barrier for electrons subtracts, is unchecked, as are the density, the permittivity and the bonds.", "properties": {}}, "caveats": ["The potential feels no long-range field, and it sets where the ions near the interface end up, and so the interface's dipole. Melting eight pairs again in r²SCAN moved their mean barriers by up to 0.7 eV, and the standard errors leave that out.", "A stack has a gap if r²SCAN gives it over 0.3 eV at its one k-point. The others are averaged in, and the mean is unsound if they are the majority.", "By our own rule, a cell is partly crystallised if its cations' strongest Bragg peak is over half a perfect crystal's. Glassy ones have 0.15 to 0.4 of it, and some lie between.", "The hybrid's gaps of these glasses can miss those of real films by about 2 eV either way. Silica's is 9.9 eV against a measured 8.9 (Afanas'ev and Stesmans, 2000)."], "this_stack": {"electron_barrier_ev": 0.793, "hole_barrier_ev": 1.71, "r2scan_gap_at_one_k_point_ev": 1.591}, "mean_of_all_stacks": {"electron_barrier_ev": 0.681, "hole_barrier_ev": 1.821, "percent_with_a_gap": 100.0}, "partly_crystallised": false, "strongest_bragg_peak_of_the_cations": 0.336, "mean_atom_of_the_channel_faces": {"bonds_to_insulator_anions": 2.25, "bonds_to_insulator_cations": 0.312, "bonds_along_the_face": 0.0, "share_with_under_four_bonds": 0.0}, "largest_force_left_ev_angstrom": 0.064, "quench_ps": 13.8, "structure_from_learned_potential": {"lattice_angstrom": [[11.355, 0.0, 0.0], [0.0, 11.355, 0.0], [0.0, 0.0, 32.622]], "sites_fractional": [["Ga", 0.9859, 0.9806, 0.4374], ["In", 0.2994, 0.282, 0.4435], ["Ga", 0.0163, 0.4907, 0.4234], ["In", 0.2065, 0.7071, 0.4239], ["Ga", 0.5092, 0.0025, 0.439], ["In", 0.7848, 0.2815, 0.4379], ["Ga", 0.4939, 0.5168, 0.4326], ["In", 0.7337, 0.7332, 0.4442], ["P", 0.134, 0.3544, 0.3897], ["P", 0.3965, 0.1313, 0.3959], ["P", 0.1102, 0.8775, 0.3917], ["P", 0.3816, 0.626, 0.3846], ["P", 0.6197, 0.3791, 0.3956], ["P", 0.8931, 0.1288, 0.3951], ["P", 0.6229, 0.8756, 0.3948], ["P", 0.8814, 0.626, 0.394], ["Ga", 0.0048, 0.246, 0.3481], ["In", 0.2558, 0.0065, 0.3505], ["Ga", 0.9933, 0.7493, 0.3482], ["In", 0.2477, 0.4942, 0.3455], ["Ga", 0.5068, 0.2522, 0.3496], ["In", 0.753, 0.0032, 0.3505], ["Ga", 0.5037, 0.7566, 0.3485], ["In", 0.7495, 0.5022, 0.3486], ["P", 0.1144, 0.125, 0.3046], ["P", 0.3856, 0.375, 0.3046], ["P", 0.1144, 0.625, 0.3046], ["P", 0.3856, 0.875, 0.3046], ["P", 0.6144, 0.125, 0.3046], ["P", 0.8856, 0.375, 0.3046], ["P", 0.6144, 0.625, 0.3046], ["P", 0.8856, 0.875, 0.3046], ["Ga", 0.0, 0.0, 0.2611], ["In", 0.25, 0.25, 0.2611], ["Ga", 0.0, 0.5, 0.2611], ["In", 0.25, 0.75, 0.2611], ["Ga", 0.5, 0.0, 0.2611], ["In", 0.75, 0.25, 0.2611], ["Ga", 0.5, 0.5, 0.2611], ["In", 0.75, 0.75, 0.2611], ["P", 0.1144, 0.375, 0.2175], ["P", 0.3856, 0.125, 0.2175], ["P", 0.1144, 0.875, 0.2175], ["P", 0.3856, 0.625, 0.2175], ["P", 0.6144, 0.375, 0.2175], ["P", 0.8856, 0.125, 0.2175], ["P", 0.6144, 0.875, 0.2175], ["P", 0.8856, 0.625, 0.2175], ["Ga", 0.0, 0.25, 0.174], ["In", 0.25, 0.0, 0.174], ["Ga", 0.0, 0.75, 0.174], ["In", 0.25, 0.5, 0.174], ["Ga", 0.5, 0.25, 0.174], ["In", 0.75, 0.0, 0.174], ["Ga", 0.5, 0.75, 0.174], ["In", 0.75, 0.5, 0.174], ["P", 0.1144, 0.125, 0.1305], ["P", 0.3856, 0.375, 0.1305], ["P", 0.1144, 0.625, 0.1305], ["P", 0.3856, 0.875, 0.1305], ["P", 0.6144, 0.125, 0.1305], ["P", 0.8856, 0.375, 0.1305], ["P", 0.6144, 0.625, 0.1305], ["P", 0.8856, 0.875, 0.1305], ["Ga", 0.996, 0.0023, 0.0881], ["In", 0.2483, 0.2521, 0.0877], ["Ga", 0.9992, 0.5013, 0.0851], ["In", 0.2506, 0.7491, 0.0864], ["Ga", 0.4981, 0.0002, 0.0859], ["In", 0.7531, 0.2464, 0.088], ["Ga", 0.505, 0.4968, 0.0892], ["In", 0.7527, 0.7448, 0.0847], ["P", 0.1116, 0.3717, 0.0423], ["P", 0.3854, 0.1344, 0.0416], ["P", 0.1108, 0.8788, 0.0462], ["P", 0.3864, 0.6121, 0.0477], ["P", 0.6233, 0.3774, 0.0463], ["P", 0.8821, 0.1229, 0.0426], ["P", 0.6099, 0.8698, 0.0427], ["P", 0.8844, 0.6171, 0.0373], ["Ga", 0.9919, 0.2518, 0.9991], ["In", 0.2164, 0.033, 0.0074], ["Ga", 0.0013, 0.7597, 0.0002], ["In", 0.2646, 0.4847, 0.0019], ["Ga", 0.5036, 0.2707, 0.0017], ["In", 0.7522, 0.9872, 0.0014], ["Ga", 0.5036, 0.7256, 0.0041], ["In", 0.7636, 0.4662, 0.994], ["O", 0.2855, 0.997, 0.5549], ["Hf", 0.2563, 0.5512, 0.5003], ["Ti", 0.6858, 0.6006, 0.6371], ["Ti", 0.4439, 0.9793, 0.5296], ["O", 0.9165, 0.4895, 0.7626], ["O", 0.8932, 0.3591, 0.5444], ["O", 0.2494, 0.2598, 0.8961], ["Ti", 0.259, 0.9518, 0.6183], ["Ti", 0.4636, 0.7306, 0.4919], ["O", 0.438, 0.3966, 0.9705], ["O", 0.0297, 0.7651, 0.9403], ["O", 0.7304, 0.2063, 0.4898], ["O", 0.6583, 0.4476, 0.5312], ["N", 0.1295, 0.5622, 0.4568], ["Ti", 0.5362, 0.4973, 0.9378], ["Ti", 0.9345, 0.5819, 0.7161], ["Hf", 0.9386, 0.889, 0.7369], ["O", 0.8413, 0.9637, 0.8608], ["O", 0.5969, 0.1668, 0.9725], ["Hf", 0.1742, 0.3949, 0.6931], ["O", 0.1647, 0.8978, 0.8211], ["N", 0.4276, 0.5941, 0.5314], ["Ti", 0.605, 0.0976, 0.9233], ["O", 0.9603, 0.0376, 0.6999], ["O", 0.2333, 0.1578, 0.4851], ["O", 0.1516, 0.1755, 0.8187], ["O", 0.672, 0.0746, 0.8058], ["O", 0.9918, 0.6225, 0.8286], ["Ti", 0.3219, 0.9386, 0.8291], ["Ti", 0.7417, 0.3812, 0.5724], ["O", 0.7123, 0.7469, 0.6569], ["Ti", 0.396, 0.8926, 0.7185], ["O", 0.9156, 0.1296, 0.6221], ["Hf", 0.5879, 0.1652, 0.6901], ["O", 0.7424, 0.9904, 0.9376], ["Ti", 0.8383, 0.103, 0.6671], ["Hf", 0.3593, 0.8832, 0.9221], ["O", 0.1433, 0.6415, 0.9917], ["O", 0.9317, 0.7382, 0.7096], ["O", 0.6786, 0.4145, 0.9365], ["O", 0.0367, 0.9771, 0.893], ["N", 0.0139, 0.2522, 0.8946], ["O", 0.0444, 0.5068, 0.6837], ["O", 0.0966, 0.2374, 0.6823], ["Hf", 0.1999, 0.7688, 0.7689], ["O", 0.5372, 0.5575, 0.6667], ["O", 0.6914, 0.0237, 0.6594], ["Ti", 0.1332, 0.6414, 0.9366], ["O", 0.4436, 0.3771, 0.5707], ["O", 0.8233, 0.5436, 0.6764], ["O", 0.9374, 0.3581, 0.6219], ["Ti", 0.4952, 0.4483, 0.5249], ["O", 0.7853, 0.0053, 0.5346], ["Ti", 0.8389, 0.6661, 0.5471], ["O", 0.5838, 0.6096, 0.9737], ["Hf", 0.1429, 0.1135, 0.9124], ["O", 0.0745, 0.3982, 0.8339], ["O", 0.1623, 0.3859, 0.7563], ["Ti", 0.0475, 0.5152, 0.7916], ["O", 0.5408, 0.0415, 0.564], ["O", 0.4024, 0.7985, 0.9705], ["Hf", 0.8862, 0.885, 0.919], ["N", 0.5718, 0.6426, 0.4612], ["O", 0.4769, 0.2597, 0.659], ["O", 0.101, 0.1541, 0.9724], ["Hf", 0.3846, 0.6506, 0.6724], ["O", 0.4696, 0.819, 0.5447], ["O", 0.4679, 0.5701, 0.8933], ["O", 0.9342, 0.3834, 0.4595], ["O", 0.0338, 0.9936, 0.4945], ["O", 0.5041, 0.9776, 0.9217], ["O", 0.3503, 0.8889, 0.7732], ["Ti", 0.0905, 0.7323, 0.5791], ["O", 0.6476, 0.4218, 0.6195], ["O", 0.3923, 0.8297, 0.8614], ["O", 0.2531, 0.5024, 0.8652], ["N", 0.069, 0.5905, 0.6082], ["O", 0.4996, 0.1962, 0.889], ["O", 0.1438, 0.8454, 0.6129], ["Ti", 0.159, 0.4048, 0.8933], ["O", 0.2881, 0.6756, 0.8121], ["N", 0.8113, 0.5682, 0.5951], ["O", 0.9226, 0.5746, 0.5129], ["O", 0.4193, 0.0736, 0.815], ["Hf", 0.4743, 0.4134, 0.6312], ["O", 0.7321, 0.1734, 0.8913], ["O", 0.3749, 0.7796, 0.6266], ["O", 0.0971, 0.1813, 0.5568], ["Ti", 0.4376, 0.6932, 0.5811], ["O", 0.3105, 0.7081, 0.4762], ["O", 0.581, 0.6545, 0.5955], ["N", 0.5275, 0.0033, 0.7231], ["Ti", 0.5384, 0.0882, 0.7748], ["O", 0.8837, 0.8682, 0.9824], ["Ti", 0.3372, 0.6392, 0.864], ["Ti", 0.0085, 0.2508, 0.8377], ["Hf", 0.6537, 0.8766, 0.6917], ["Hf", 0.8278, 0.3221, 0.9035], ["O", 0.502, 0.7795, 0.6997], ["Ti", 0.371, 0.1911, 0.8595], ["Ti", 0.9871, 0.4317, 0.5119], ["O", 0.2545, 0.1578, 0.738], ["O", 0.8453, 0.2706, 0.8382], ["Ti", 0.1967, 0.5042, 0.5907], ["O", 0.0966, 0.6289, 0.7551], ["O", 0.1494, 0.4416, 0.5375], ["O", 0.3247, 0.4801, 0.6858], ["O", 0.5364, 0.0788, 0.4901], ["N", 0.9495, 0.7886, 0.554], ["O", 0.8381, 0.7352, 0.8942], ["O", 0.2925, 0.7375, 0.7168], ["Ti", 0.9093, 0.6019, 0.8751], ["O", 0.2134, 0.6603, 0.5524], ["O", 0.8178, 0.4758, 0.8754], ["Ti", 0.2369, 0.2567, 0.7815], ["O", 0.3048, 0.9643, 0.6792], ["O", 0.5569, 0.2208, 0.7477], ["O", 0.8681, 0.8811, 0.4566], ["O", 0.2551, 0.715, 0.9074], ["O", 0.7543, 0.2222, 0.6883], ["O", 0.2054, 0.469, 0.942], ["O", 0.4398, 0.8922, 0.4735], ["O", 0.7649, 0.9065, 0.7344], ["Ti", 0.0015, 0.9564, 0.833], ["Ti", 0.9316, 0.5081, 0.6315], ["N", 0.1684, 0.0727, 0.6324], ["O", 0.1216, 0.9139, 0.735], ["Ti", 0.8796, 0.8965, 0.5143], ["O", 0.9527, 0.8519, 0.7963], ["O", 0.7593, 0.7649, 0.5108], ["O", 0.3492, 0.5586, 0.6134], ["O", 0.6937, 0.2312, 0.5709], ["O", 0.0298, 0.5382, 0.9069], ["Ti", 0.1595, 0.0779, 0.5228], ["Hf", 0.1528, 0.0656, 0.6974], ["Ti", 0.7894, 0.1078, 0.8398], ["N", 0.3903, 0.4267, 0.4735], ["Ti", 0.6703, 0.1204, 0.5297], ["O", 0.1852, 0.372, 0.6243], ["O", 0.8834, 0.3336, 0.9662], ["O", 0.2858, 0.0415, 0.8751], ["Hf", 0.0661, 0.2226, 0.616], ["O", 0.237, 0.9881, 0.9473], ["O", 0.9463, 0.0942, 0.8119], ["O", 0.3586, 0.2947, 0.8158]]}, "structure_after_r2scan": {"lattice_angstrom": [[11.355, 0.0, 0.0], [0.0, 11.355, 0.0], [0.0, 0.0, 32.622]], "sites_fractional": [["Ga", 0.9817, 0.9829, 0.4373], ["In", 0.2951, 0.2863, 0.4435], ["Ga", 0.0136, 0.4946, 0.4235], ["In", 0.2074, 0.7092, 0.423], ["Ga", 0.506, 0.0059, 0.4393], ["In", 0.7818, 0.2837, 0.438], ["Ga", 0.4891, 0.52, 0.4339], ["In", 0.7295, 0.7366, 0.4441], ["P", 0.1305, 0.3561, 0.3901], ["P", 0.3938, 0.1349, 0.3961], ["P", 0.1078, 0.8794, 0.3918], ["P", 0.3802, 0.6266, 0.3842], ["P", 0.6164, 0.3811, 0.3963], ["P", 0.8909, 0.1314, 0.395], ["P", 0.6188, 0.8779, 0.3946], ["P", 0.8786, 0.6294, 0.3941], ["Ga", 0.004, 0.2463, 0.348], ["In", 0.2555, 0.0069, 0.3509], ["Ga", 0.9932, 0.75, 0.3484], ["In", 0.2468, 0.4932, 0.3456], ["Ga", 0.5065, 0.253, 0.3498], ["In", 0.7525, 0.003, 0.3507], ["Ga", 0.5033, 0.7566, 0.3484], ["In", 0.7489, 0.5017, 0.3491], ["P", 0.1144, 0.125, 0.3046], ["P", 0.3856, 0.375, 0.3046], ["P", 0.1144, 0.625, 0.3046], ["P", 0.3856, 0.875, 0.3046], ["P", 0.6144, 0.125, 0.3046], ["P", 0.8856, 0.375, 0.3046], ["P", 0.6144, 0.625, 0.3046], ["P", 0.8856, 0.875, 0.3046], ["Ga", 0.0, 0.0, 0.2611], ["In", 0.25, 0.25, 0.2611], ["Ga", 0.0, 0.5, 0.2611], ["In", 0.25, 0.75, 0.2611], ["Ga", 0.5, 0.0, 0.2611], ["In", 0.75, 0.25, 0.2611], ["Ga", 0.5, 0.5, 0.2611], ["In", 0.75, 0.75, 0.2611], ["P", 0.1144, 0.375, 0.2175], ["P", 0.3856, 0.125, 0.2175], ["P", 0.1144, 0.875, 0.2175], ["P", 0.3856, 0.625, 0.2175], ["P", 0.6144, 0.375, 0.2175], ["P", 0.8856, 0.125, 0.2175], ["P", 0.6144, 0.875, 0.2175], ["P", 0.8856, 0.625, 0.2175], ["Ga", 0.0, 0.25, 0.174], ["In", 0.25, 0.0, 0.174], ["Ga", 0.0, 0.75, 0.174], ["In", 0.25, 0.5, 0.174], ["Ga", 0.5, 0.25, 0.174], ["In", 0.75, 0.0, 0.174], ["Ga", 0.5, 0.75, 0.174], ["In", 0.75, 0.5, 0.174], ["P", 0.1144, 0.125, 0.1305], ["P", 0.3856, 0.375, 0.1305], ["P", 0.1144, 0.625, 0.1305], ["P", 0.3856, 0.875, 0.1305], ["P", 0.6144, 0.125, 0.1305], ["P", 0.8856, 0.375, 0.1305], ["P", 0.6144, 0.625, 0.1305], ["P", 0.8856, 0.875, 0.1305], ["Ga", 0.9953, 0.0031, 0.0876], ["In", 0.2468, 0.2531, 0.0873], ["Ga", 0.9981, 0.5019, 0.0849], ["In", 0.2498, 0.75, 0.0863], ["Ga", 0.4968, 0.0013, 0.086], ["In", 0.7514, 0.2482, 0.0877], ["Ga", 0.5035, 0.4982, 0.089], ["In", 0.7517, 0.746, 0.0845], ["P", 0.1095, 0.3727, 0.0416], ["P", 0.3843, 0.1363, 0.0408], ["P", 0.1102, 0.8802, 0.0451], ["P", 0.3847, 0.6128, 0.0468], ["P", 0.6217, 0.3796, 0.0455], ["P", 0.8807, 0.125, 0.0419], ["P", 0.6072, 0.8706, 0.0424], ["P", 0.8821, 0.6178, 0.0365], ["Ga", 0.9872, 0.2556, 0.9978], ["In", 0.2135, 0.0373, 0.0064], ["Ga", 0.9981, 0.7622, 0.9995], ["In", 0.262, 0.4859, 0.0006], ["Ga", 0.5001, 0.2748, 0.0008], ["In", 0.7487, 0.9897, 0.0012], ["Ga", 0.5033, 0.7252, 0.0034], ["In", 0.7564, 0.4712, 0.9922], ["O", 0.2746, 0.0071, 0.5552], ["Hf", 0.249, 0.5565, 0.5007], ["Ti", 0.6725, 0.6097, 0.6375], ["Ti", 0.4346, 0.9858, 0.5297], ["O", 0.9056, 0.5044, 0.7624], ["O", 0.8807, 0.3606, 0.5424], ["O", 0.2419, 0.2659, 0.8937], ["Ti", 0.2439, 0.9674, 0.6172], ["Ti", 0.4601, 0.7345, 0.4929], ["O", 0.4337, 0.4007, 0.9696], ["O", 0.025, 0.7672, 0.9393], ["O", 0.7261, 0.2081, 0.4897], ["O", 0.6491, 0.45, 0.5322], ["N", 0.1272, 0.5673, 0.456], ["Ti", 0.531, 0.5006, 0.9364], ["Ti", 0.9324, 0.591, 0.7147], ["Hf", 0.9307, 0.8944, 0.7317], ["O", 0.8354, 0.9572, 0.8582], ["O", 0.5919, 0.1711, 0.9709], ["Hf", 0.1643, 0.3853, 0.6933], ["O", 0.1571, 0.9088, 0.8228], ["N", 0.4212, 0.5983, 0.5324], ["Ti", 0.6003, 0.1001, 0.9222], ["O", 0.9456, 0.0409, 0.695], ["O", 0.2277, 0.1606, 0.4848], ["O", 0.1423, 0.1904, 0.8102], ["O", 0.6695, 0.0749, 0.8045], ["O", 0.987, 0.6337, 0.8303], ["Ti", 0.3158, 0.9461, 0.8287], ["Ti", 0.7335, 0.3834, 0.574], ["O", 0.6969, 0.7559, 0.6575], ["Ti", 0.376, 0.8988, 0.7173], ["O", 0.8934, 0.1343, 0.6173], ["Hf", 0.576, 0.1717, 0.6899], ["O", 0.7392, 0.9939, 0.937], ["Ti", 0.8223, 0.1085, 0.6637], ["Hf", 0.3565, 0.8837, 0.9219], ["O", 0.1421, 0.6436, 0.9908], ["O", 0.938, 0.7479, 0.7027], ["O", 0.6726, 0.4161, 0.9342], ["O", 0.0285, 0.9827, 0.8931], ["N", 0.0092, 0.2556, 0.8926], ["O", 0.0346, 0.5043, 0.6841], ["O", 0.0582, 0.2441, 0.6781], ["Hf", 0.1785, 0.7856, 0.7698], ["O", 0.5224, 0.5661, 0.667], ["O", 0.6746, 0.0283, 0.6597], ["Ti", 0.1294, 0.6433, 0.9361], ["O", 0.4309, 0.3798, 0.5715], ["O", 0.8142, 0.5555, 0.6761], ["O", 0.9078, 0.3674, 0.6184], ["Ti", 0.4871, 0.4505, 0.5263], ["O", 0.777, 0.009, 0.5347], ["Ti", 0.8322, 0.6722, 0.5459], ["O", 0.5852, 0.6099, 0.9728], ["Hf", 0.1374, 0.1167, 0.9115], ["O", 0.063, 0.4064, 0.8335], ["O", 0.1492, 0.4096, 0.7572], ["Ti", 0.037, 0.5276, 0.791], ["O", 0.5323, 0.0455, 0.5641], ["O", 0.4029, 0.7993, 0.9695], ["Hf", 0.8812, 0.8866, 0.9189], ["N", 0.5665, 0.6482, 0.4613], ["O", 0.466, 0.2666, 0.6589], ["O", 0.0971, 0.1572, 0.9713], ["Hf", 0.3675, 0.6547, 0.6736], ["O", 0.4541, 0.8257, 0.546], ["O", 0.4596, 0.5746, 0.8931], ["O", 0.9303, 0.3866, 0.4587], ["O", 0.0261, 0.999, 0.4946], ["O", 0.5004, 0.9802, 0.9201], ["O", 0.3347, 0.8996, 0.7726], ["Ti", 0.0825, 0.7399, 0.5797], ["O", 0.6369, 0.4305, 0.62], ["O", 0.3864, 0.8366, 0.8604], ["O", 0.2426, 0.5099, 0.8637], ["N", 0.0571, 0.5979, 0.6085], ["O", 0.4942, 0.2008, 0.8876], ["O", 0.1321, 0.8571, 0.6128], ["Ti", 0.149, 0.4083, 0.8921], ["O", 0.2702, 0.6891, 0.8119], ["N", 0.7996, 0.5807, 0.5949], ["O", 0.9117, 0.5775, 0.5113], ["O", 0.4119, 0.0822, 0.8138], ["Hf", 0.4634, 0.4205, 0.6314], ["O", 0.7282, 0.1728, 0.8895], ["O", 0.3585, 0.7792, 0.6279], ["O", 0.0832, 0.1939, 0.5542], ["Ti", 0.4239, 0.6995, 0.582], ["O", 0.3081, 0.7115, 0.4762], ["O", 0.5683, 0.6625, 0.596], ["N", 0.5137, 0.0103, 0.7235], ["Ti", 0.5325, 0.0928, 0.7743], ["O", 0.8794, 0.87, 0.9819], ["Ti", 0.3275, 0.6441, 0.8623], ["Ti", 0.0017, 0.2567, 0.8356], ["Hf", 0.6384, 0.8825, 0.693], ["Hf", 0.8213, 0.3245, 0.9019], ["O", 0.4847, 0.7873, 0.6999], ["Ti", 0.3656, 0.1997, 0.8581], ["Ti", 0.9773, 0.4343, 0.5115], ["O", 0.2365, 0.2126, 0.7261], ["O", 0.8393, 0.2707, 0.8363], ["Ti", 0.1845, 0.5087, 0.5914], ["O", 0.0825, 0.6412, 0.7544], ["O", 0.139, 0.4496, 0.5373], ["O", 0.3091, 0.481, 0.6851], ["O", 0.5297, 0.0851, 0.4905], ["N", 0.9452, 0.793, 0.5518], ["O", 0.829, 0.7365, 0.8955], ["O", 0.2741, 0.7505, 0.717], ["Ti", 0.9024, 0.6055, 0.8758], ["O", 0.2047, 0.6669, 0.5532], ["O", 0.8136, 0.4769, 0.8734], ["Ti", 0.231, 0.2813, 0.7787], ["O", 0.2923, 0.9809, 0.6773], ["O", 0.5508, 0.2259, 0.7478], ["O", 0.8623, 0.8847, 0.4559], ["O", 0.251, 0.7186, 0.9069], ["O", 0.7416, 0.2279, 0.6862], ["O", 0.1992, 0.4705, 0.9407], ["O", 0.4391, 0.8964, 0.4745], ["O", 0.7564, 0.9023, 0.7344], ["Ti", 0.9904, 0.9518, 0.8318], ["Ti", 0.917, 0.5179, 0.6308], ["N", 0.1499, 0.0863, 0.6302], ["O", 0.1137, 0.9362, 0.7335], ["Ti", 0.8729, 0.9026, 0.5134], ["O", 0.965, 0.8494, 0.7902], ["O", 0.7515, 0.7716, 0.5107], ["O", 0.3356, 0.5613, 0.6137], ["O", 0.6824, 0.2355, 0.5713], ["O", 0.0212, 0.5403, 0.9079], ["Ti", 0.1495, 0.0865, 0.5226], ["Hf", 0.1359, 0.0835, 0.6942], ["Ti", 0.785, 0.1069, 0.839], ["N", 0.3847, 0.4305, 0.4739], ["Ti", 0.6626, 0.1247, 0.5295], ["O", 0.1651, 0.3763, 0.6238], ["O", 0.8781, 0.3359, 0.9643], ["O", 0.2781, 0.0524, 0.8732], ["Hf", 0.0396, 0.2336, 0.6129], ["O", 0.2367, 0.9925, 0.946], ["O", 0.9428, 0.0922, 0.8118], ["O", 0.3528, 0.3054, 0.8145]]}, "definitions": "The barrier for holes is the channel's valence edge less the insulator's, and that for electrons is the insulator's conduction edge less the channel's. By our own rule, the glass's valence edge passes over one filled level for every 20 anions, which in oxides usually puts it 0.2 to 0.7 eV under the highest, and with nitrogen can put it further. Its conduction edge passes over up to as many empty levels that are spread over fewer than ten atoms.", "run_times": ["r²SCAN and HSE06 on the channel's crystal in our DFT code (8 atoms): 85 s on 16 vCPUs (Intel Xeon).", "melt, quench and vibrations of the glass with PET-MAD, 6 runs (105 atoms): 2,094 to 2,647 s each on 4 vCPUs (AMD EPYC).", "r²SCAN relaxation of the glass in our DFT code, 6 runs (105 atoms): 173 to 1,359 s each on 16 vCPUs (AMD EPYC, Intel Xeon).", "levels of the glass in our DFT code, once with HSE06 and twice with dielectric-dependent PBE0, 6 runs (105 atoms): 289 to 811 s each on 16 vCPUs (AMD EPYC, Intel Xeon).", "melt and quench of the insulator on the channel with PET-MAD, 10 runs (233 atoms): 1,089 to 1,307 s each on 16 vCPUs (AMD EPYC).", "r²SCAN relaxation of the stack in our DFT code, 10 runs (233 atoms): 223 to 897 s each on 16 vCPUs (AMD EPYC, Intel Xeon)."]}